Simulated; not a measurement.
{"formula": "Ca2PtGe3", "space_group": "P6/mmm", "property": "plasma frequency and Fermi velocity", "method": {"name": "r²SCAN", "program": "The DFT code and BoltzTraP2 26.3.1", "known_error": "In our tests on 28 metals, its plasma frequencies missed the measured ones by 13% in the median and were mostly too high, most of all in the magnets Fe and FeSn, at 1.7 and 2.6 times the measured."}, "notes": ["BoltzTraP2 interpolated the bands from 2976 irreducible k-points. The sums over the Fermi surface are at 300 K, without spin–orbit coupling. The plasma frequency is Drude's, unscreened. All electrons are taken to have one mean free path λ, which isn't calculated. Correlations that make electrons heavier are left out."], "values": {"plasma_frequency_eV": 3.29, "rms_fermi_velocity_1e5_m_per_s": 6.3, "resistivity_times_mean_free_path_1e-16_ohm_m2": 30.2, "lowest_plasma_frequency_eV": 2.96, "highest_plasma_frequency_eV": 3.87, "resistivity_times_mean_free_path_along_best_axis_1e-16_ohm_m2": 19.7, "resistivity_times_mean_free_path_along_worst_axis_1e-16_ohm_m2": 41.4}, "structure": {"cell": {"a": 8.456, "c": 4.23}, "sites": [["Ca", "1a", 0, 0, 0], ["Ca", "3f", 0.5, 0, 0], ["Pt", "2d", "1/3", "2/3", 0.5], ["Ge", "6m", 0.1672, 0.3344, 0.5]], "relaxed_in": "r²SCAN", "starting_structure": "a calculated one from the Open Quantum Materials Database"}, "ground_state": {"method": "r²SCAN", "program": "dft", "energy_above_hull_meV_per_atom": 0, "magnetic_order": "none"}, "notes_on_the_results": {"notes": ["The plasma frequency is 2.96 eV in the ab plane and 3.87 along c, with a root mean square of 3.29.", "The resistivity times λ is 41.4 × 10⁻¹⁶ Ω m² in the ab plane and 19.7 along c, with a harmonic mean of 30.2."]}, "run_times": {"this_property": ["r²SCAN single point with band energies (12 atoms, 225 k-points, bands at 42 k-points): 24 s on 4 vCPUs (AMD EPYC).", "r²SCAN single point with band energies, 11 runs (12 atoms, 225 k-points): from 12 s (bands at 90 k-points) to 64 s (bands at 1,488 k-points) on 16 vCPUs, summing to 4.6 min.", "BoltzTraP2, band interpolation and Boltzmann transport, 6 runs (12 atoms, 6 bands): from 4 s (42 irreducible k-points) to 79 s (2,976 irreducible k-points) on 4 vCPUs (AMD EPYC), summing to 2.0 min.", "Together these used 83 vCPU-minutes."]}}